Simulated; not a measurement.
{"formula": "RbLiTiS3", "space_group": "C2/c", "property": "Bader charges", "method": {"name": "r²SCAN, with Bader's analysis of the density", "program": "our DFT code", "known_error": "In our tests on over 100 crystals, our DFT code's and VASP's mean charges of an element differed by 0.01 e in the median, and by about 0.3 e at most, in perchlorates, where our DFT code's match a calculation with all the electrons."}, "notes": ["Sites are numbered by element in the order of the structure's list, and are given only where an element's atoms differ by 0.05 e or more.", "A Bader charge is not an oxidation state: in a salt it's usually smaller, and in an alloy it also counts how the atoms share the space.", "Our own script averages the atoms' charges, and gives any maximum of the density on a bond between two like atoms of a non-metal or metalloid to those atoms.", "The remaining notes are on the crystal's structure and ground state.", "The gap in r²SCAN is typically 20 to 30% too narrow, by our tests."], "structure": {"cell": {"a": 6.79, "b": 12.467, "c": 6.598, "beta": 97.5}, "sites": [["Rb", "4e", 0, 0.2412, 0.25], ["Li", "4e", 0, 0.9303, 0.25], ["Ti", "4e", 0, 0.556, 0.25], ["S", "4e", 0, 0.7323, 0.25], ["S", "8f", 0.2361, 0.4785, 0.5054]], "relaxed_in": "r²SCAN", "starting_structure": "a calculated one, made by putting other elements into a structure from the Materials Project or the Crystallography Open Database and relaxing it with the learned potential PET-OMat"}, "values": {"mean_charges_e": {"Rb": 0.83, "Li": 0.9, "Ti": 1.84, "S": -1.19}, "charges_of_unlike_sites_e": {"S1": -1.14, "S2": -1.22}, "mean_basin_volumes_Å3": {"Rb": 26.8, "Li": 3.8, "Ti": 9.6, "S": 32.7}}, "ground_state": {"method": "r²SCAN", "program": "our DFT code", "energy_above_hull_meV_per_atom": 0, "magnetic_order": "none"}, "run_times": {"this_property": ["Our DFT code, r²SCAN single point with Bader charges (12 atoms, 144 k-points): 27 s on 4 vCPUs (Intel Xeon)."]}}